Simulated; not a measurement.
{"formula": "Sc6CSb2", "space_group": "Fm-3m", "property": "plasma frequency and Fermi velocity", "method": {"name": "r²SCAN", "program": "The DFT code and BoltzTraP2 26.3.1", "known_error": "In our tests on 28 metals, its plasma frequencies missed the measured ones by 13% in the median and were mostly too high, most of all in the magnets Fe and FeSn, at 1.7 and 2.6 times the measured."}, "notes": ["BoltzTraP2 interpolated the bands from 56 irreducible k-points. The sums over the Fermi surface are at 300 K, without spin–orbit coupling. The plasma frequency is Drude's, unscreened. All electrons are taken to have one mean free path λ, which isn't calculated. Correlations that make electrons heavier are left out.", "These are the figures of the magnetic order that is given, and can change much with that order."], "caution": "The crystal's structure or ground state is in some doubt; see the notes after the results.", "structure": {"cell": {"a": 9.017}, "sites": [["Sc", "24e", 0.2496, 0, 0], ["C", "4a", 0, 0, 0], ["Sb", "8c", 0.25, 0.25, 0.25]], "relaxed_in": "r²SCAN", "starting_structure": "a calculated one from the Alexandria database"}, "values": {"plasma_frequency_eV": 2.4, "rms_fermi_velocity_1e5_m_per_s": 3.11, "resistivity_times_mean_free_path_1e-16_ohm_m2": 28.5, "spin_polarisation_of_current_percent": -73}, "ground_state": {"method": "r²SCAN", "program": "dft", "energy_above_hull_meV_per_atom": 76, "magnetic_order": "ferromagnetic", "kind_of_order_is_decided_in_this_method": false}, "notes_on_the_results": {"notes": ["The mean plasma frequency is 0.88 eV for the majority spin and 2.23 eV for the minority spin, which add in squares. In these sums the two spins have 0.10 and 0.36 states per eV and atom, with root-mean-square velocities of 2.39 and 3.29 × 10⁵ m/s. With one relaxation time, the current's spin polarisation is 73%, in favour of the minority spin.", "The remaining notes are on the crystal's structure and ground state.", "The magnetic order is undecided, since the lowest states are too close to rank with confidence. DFT often gives a metal weak moments that the real one lacks, so this one's may not be real."]}, "run_times": {"this_property": ["r²SCAN single point with band energies (9 atoms, 8×8×8 k-mesh, bands at 22 k-points, spin-polarised): 42 s on 4 vCPUs (Intel Xeon).", "r²SCAN single point with band energies, 2 runs (9 atoms, 8×8×8 k-mesh, spin-polarised): 9 s (bands at 56 k-points) and 29 s (bands at 320 k-points) on 16 vCPUs (AMD EPYC).", "BoltzTraP2, band interpolation and Boltzmann transport, 2 runs (9 atoms, 12 bands): 4 s (22 irreducible k-points) and 4 s (56 irreducible k-points) on 4 vCPUs (AMD EPYC).", "Together these used 13 vCPU-minutes."]}}